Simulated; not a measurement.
{"subject": "A step of wet etching: the Ge–Ge bond of Ge(SiH₃)₂(OH)–GeH₃, attacked in water by peracetic acid, as an oxidant, with 3 further water molecules", "context": "The cluster is a free molecule that stands for one site of SiGe, with no lattice to hold it. The etchant is met in mixtures of HF, H₂O₂ and acetic acid. Clusters and etchants are crossed systematically, so this needn't be a workable etch, and one step's rate isn't a film's etch rate.", "cluster_smiles": "[OH][Ge:1]([SiH3])([SiH3])[GeH3:2]", "etchant_smiles": "[OH:3][O:4]C(C)=O", "numbered_atoms": "1 is the centre, 2 leaves it, and 3 or an atom like it attacks, and parts from 4. Protons on N, O, S and halogens are free to move, so the names are of the starting forms.", "total_charge": 0, "method": {"search": "A learned potential (OrbMol-v2), with a correction for the solvent that we fitted to DFT, searched at random for the complexes, intermediates and saddles, with protons passing directly or by way of the other molecules. It kept only paths on which the named etchant breaks the named bond, though a water may bind the centre too, and which leave the cluster's other bonds whole. So an attack by another of the molecules, on another bond or on a capping group may be faster. Most of that search ran on a quicker network that we taught to copy the potential, which then refined the lowest. A further search sought only a 1,2-shift, in which the oxidant's O binds one end of the bond, and the other end moves on to it as the oxidant splits. All structures are closed shells, so no path by way of radicals, or of the solid's own electrons and holes, was searched.", "structures_and_vibrations": "B3LYP-D4 in PySCF, in a C-PCM continuum of water with SMD's radii (but at least 2 Å for metals), then converged the lowest candidates, followed each saddle downhill to both its ends by relaxations in short steps, and gave the vibrations, by differences of its forces. Its basis is def2-SVP on H to F, and def2-TZVP on heavier atoms without the main groups' f functions, with diffuse functions on N, chalcogens and halogens. Every structure, vibration and energy here is from DFT or beyond. ", "energies": "Final energies are single points by PySCF, in the def2-TZVPD basis with density fitting, in SMD's continuum of water at 25 °C, with SMD18's radii for Br and I and at least 2 Å for each metal. Elements past Kr have def2's scalar-relativistic core potentials, and there is no other relativity, no spin–orbit coupling and no counterpoise correction. The second continuum is C-PCM, with 1.2 times the van der Waals radii (1.32 Å for H, and at least 2.4 Å for metals) and no surface tensions. The values in a vacuum are on the same structures. There most ions with two or more negative charges don't bind their last electrons, which only the basis holds in. CCSD(T) is a composite estimate of its basis limit in a vacuum, with ωB97M-V's solvation energy added: Hartree–Fock in quadruple zeta, MP2's correlation extrapolated from triple and quadruple zeta (both by PySCF), and Psi4's DLPNO-CCSD(T) less its local MP2 in triple zeta, with its normal cut-offs, but for a tight one on pairs and looser ones on triples. The bases are jun-cc-pV(n+d)Z for H, B to F and Al to Cl, cc-pwCVnZ for the d block, and aug-cc-pwCVnZ less its highest diffuse shell for the heavier p block, with core potentials from Cu on. The d block's outer cores and the heavier p block's d shells are correlated, and other cores are frozen. On 14 small reactions of ours, the local approximation was 0.014 eV (0.6% of their mean size) from canonical CCSD(T) on average, and at most 0.04 eV (3%), and bound every complex a little too weakly. ωB97M-V was repeated in def2-QZVPPD, as a check of the basis. Psi4 repeated ωB97M-V as a second code, with PCMSolver's IEF-PCM on the same spheres, in the median of five tilings. It began from PySCF's orbitals in a small basis, and took from PySCF SMD's surface tensions and any core potentials' integrals.", "charges_and_bond_orders": "Charges, Wiberg's bond orders (both in intrinsic atomic orbitals) and frontier levels are ωB97M-V's in SMD. Atoms are numbered by their lines in that point's own structure, and angles are in degrees.", "free_energies": "A free energy adds to each method's energy the zero-point and thermal terms of a rigid rotor and harmonic oscillator, with Grimme's free-rotor entropy for soft modes, at 1 mol/L. Each state is the lowest arrangement that was found for it, with no symmetry number or entropy of conformers, so values are for one bond. Changes of conformer and of hydrogen bonds, the moves of protons away from an intermediate's centre or within the reactants' and products' complexes, and a metal's uptake of water are all taken to be fast.", "barriers_and_rates": "The barrier is the largest rise in free energy along the path, from the separate reactants, their complex, or any intermediate that is reached before that rise's top. B3LYP-D4, with estimated thermal terms, judges which minima off the path are so reached. But where such a minimum seemed deep enough to raise the barrier, and its way in lay within about 30 kJ/mol of that top, ωB97M-V at 25 °C settles it for all methods. Every method's barrier is along the path that is lowest by ωB97M-V, which needn't be its own lowest. Rates are Eyring's, with no tunnelling or recrossing. The continuum is that of pure water at 25 °C at every temperature, which is a rough stand-in for a hot or concentrated bath, and its own entropy is counted in the energy. Bringing molecules together costs a gas's entropy here, so a barrier from the separate reactants probably grows too fast with temperature, by roughly 15 kJ/mol in 100 K, and these rates give no reliable activation energy."}, "known_errors": "These calculations missed their check against measurements, in every method. On 31 measured rates of molecules in water, ωB97M-V's barriers are 13 kJ/mol (17%) off on average, which is over a hundredfold in rate. It orders 49 of 53 clearly different pairs of molecules' rates rightly, but its differences are about as far off as the measured ones are large. Against 19 etch rates of Si, Ge and their compounds, each taken as one site's barrier, it's 27 kJ/mol (30%) off, and orders only 16 of 21 clear pairs rightly, so it doesn't predict selectivities. Its 22 activation energies are 30 kJ/mol (51%) too low on average. No molecule tested an oxidation, fluoride's attack on Si, or any bond of Si or Ge but Si–O, and nothing tested HfO₂, ZrO₂, a low-k film or any III–V compound but AlN. For bonds of Ge, ωB97M-V rightly makes SiGe slower than Si in TMAH, but with a barrier 40 kJ/mol (46%) too high. That of Ge in H₂O₂ is 57 (83%) too high, which wrongly makes it slower than Si there, though it really etches far faster. In our oxidations by peroxides, ωB97M-V is on average 14 kJ/mol (about 12% of the barrier) above CCSD(T) at 100 highest saddles whose O–O is over 1.7 Å, by up to 49, but on average level with it at 292 shorter ones. So a barrier with a long O–O is probably too high, and its choice between two mechanisms with unlike O–O lengths is unreliable. The products' complex is the lowest oxidised form that was found, which may lie further steps beyond the last saddle. In our own tests, three new searches in place of the one, with an earlier and less thorough way of following them up, moved 102 barriers by 4 kJ/mol (6%) on average, 13 of them by over 10, and by at most 26. Converging and vibrating the structures again in a triple-zeta basis on every atom moved 21 smaller cases' barriers by 1.2 kJ/mol (1.4%) on average, and by at most 4. The forces leave out the grid's response. Adding it, on a finer grid, moved 34 structures' free energies by 0.3 kJ/mol on average (0.4% of a typical barrier), and by at most 3.", "separate_reactants": {"about": "The zero of every level is the cluster alone at 1 mol/L, and the etchant together with its waters at 1 mol/L, each in the continuum.", "cluster": {"centre": "Ge2", "centre's_charge": 0.37, "centre's_neighbours": [{"atoms": "Ge2–Ge5", "group": "GeH₃, which leaves", "length_ang": 2.45, "bond_order": 0.95, "charge": 0.27}, {"atoms": "Ge2–O1", "group": "OH", "length_ang": 1.852, "bond_order": 0.73, "charge": -0.89, "hydrogen_bonds_accepted": 0, "angle_from_the_leaving_atom": 108}, {"atoms": "Ge2–Si3", "group": "SiH₃", "length_ang": 2.397, "bond_order": 0.97, "charge": 0.44, "angle_from_the_leaving_atom": 113}, {"atoms": "Ge2–Si4", "group": "SiH₃", "length_ang": 2.404, "bond_order": 0.96, "charge": 0.42, "angle_from_the_leaving_atom": 113}], "highest_filled_eV": -9.115, "lowest_empty_eV": 0.834}, "etchant_with_its_waters": {"molecules": "C₂H₄O₃ + 3 H₂O", "highest_filled_eV": -11.032}}, "mechanism": "oxidation in one step", "lowest_path_found": [{"point": "the reactants' complex", "molecules": "Ge₂Si₂H₁₀O + C₂H₄O₃ + 3 H₂O", "free_energy_at_25_C_kJ_per_mol": {"ωB97M-V": 17.7, "PBE0-D3(BJ)": 14.1, "r²SCAN-D4": 15.2, "LC-ωPBE-D3(BJ)": 16.7, "ωB97M-V in C-PCM": 26.9}, "energy_without_thermal_terms_by_ωB97M-V_kJ_per_mol": -42.6, "centre": "Ge2", "centre's_charge": 0.34, "centre's_neighbours": [{"atoms": "Ge2–Ge5", "group": "GeH₃, which leaves", "length_ang": 2.447, "bond_order": 0.96, "charge": 0.28}, {"atoms": "Ge2–O1", "group": "OH", "length_ang": 1.865, "bond_order": 0.69, "charge": -0.79, "hydrogen_bonds_accepted": 2, "angle_from_the_leaving_atom": 105}, {"atoms": "Ge2–Si3", "group": "SiH₃", "length_ang": 2.395, "bond_order": 0.98, "charge": 0.45, "angle_from_the_leaving_atom": 114}, {"atoms": "Ge2–Si4", "group": "SiH₃", "length_ang": 2.403, "bond_order": 0.96, "charge": 0.43, "angle_from_the_leaving_atom": 114}]}, {"point": "saddle 1", "what": "Between the two ends of its descents, Ge2–O6 forms, Ge5–O6 forms, Ge2–Ge5 breaks, O6–O7 breaks and H14 moves from O1 to O10.", "unstable_mode_per_cm": "486i", "that_mode_mostly_changes": ["O6–O7", "Ge5–O6", "Ge2–O6"], "free_energy_at_25_C_kJ_per_mol": {"ωB97M-V": 123.8, "PBE0-D3(BJ)": 111.0, "r²SCAN-D4": 83.0, "LC-ωPBE-D3(BJ)": 144.9, "ωB97M-V in C-PCM": 127.4}, "energy_without_thermal_terms_by_ωB97M-V_kJ_per_mol": 63.6, "centre": "Ge2", "centre's_charge": 0.46, "centre's_neighbours": [{"atoms": "Ge2–Ge5", "group": "GeH₃(O), which leaves", "length_ang": 2.549, "bond_order": 0.75, "charge": 0.32}, {"atoms": "Ge2–O1", "group": "OH₂", "length_ang": 1.951, "bond_order": 0.54, "charge": -0.68, "hydrogen_bonds_accepted": 0, "angle_from_the_leaving_atom": 128}, {"atoms": "Ge2–Si3", "group": "SiH₃", "length_ang": 2.44, "bond_order": 0.9, "charge": 0.37, "angle_from_the_leaving_atom": 100}, {"atoms": "Ge2–Si4", "group": "SiH₃", "length_ang": 2.397, "bond_order": 0.96, "charge": 0.45, "angle_from_the_leaving_atom": 117}, {"atoms": "Ge2–O6", "group": "O(Ge)(O)", "length_ang": 2.125, "bond_order": 0.36, "charge": -0.53, "hydrogen_bonds_accepted": 1, "angle_from_the_leaving_atom": 63}], "other_changing_bonds": [{"atoms": "Ge5–O6", "length_ang": 2.474, "bond_order": 0.2}, {"atoms": "O6–O7", "length_ang": 1.649, "bond_order": 0.72}, {"atoms": "O10–H14", "length_ang": 1.544, "bond_order": 0.17}]}, {"point": "the products' complex", "molecules": "Ge₂Si₂H₁₀O₂ + C₂H₄O₂ + 3 H₂O", "free_energy_at_25_C_kJ_per_mol": {"ωB97M-V": -352.8, "PBE0-D3(BJ)": -332.8, "r²SCAN-D4": -338.5, "LC-ωPBE-D3(BJ)": -352.4, "ωB97M-V in C-PCM": -346.0}, "energy_without_thermal_terms_by_ωB97M-V_kJ_per_mol": -419.0, "centre": "Ge2", "centre's_charge": 0.82, "centre's_neighbours": [{"atoms": "Ge2–Ge5", "group": "GeH₃(O), which leaves", "length_ang": 3.238, "bond_order": 0, "charge": 0.8}, {"atoms": "Ge2–O1", "group": "OH", "length_ang": 1.815, "bond_order": 0.77, "charge": -0.9, "hydrogen_bonds_accepted": 0}, {"atoms": "Ge2–Si3", "group": "SiH₃", "length_ang": 2.4, "bond_order": 0.94, "charge": 0.43}, {"atoms": "Ge2–Si4", "group": "SiH₃", "length_ang": 2.403, "bond_order": 0.94, "charge": 0.42}, {"atoms": "Ge2–O6", "group": "O(Ge)", "length_ang": 1.855, "bond_order": 0.66, "charge": -0.88, "hydrogen_bonds_accepted": 2}]}], "barrier": {"at_25_C_kJ_per_mol": {"ωB97M-V": 123.8, "PBE0-D3(BJ)": 111.0, "r²SCAN-D4": 83.0, "LC-ωPBE-D3(BJ)": 144.9, "ωB97M-V in C-PCM": 127.4}, "range_over_the_methods_kJ_per_mol": 61.9, "that_range_as_percent_of_ωB97M-V's_barrier": 50, "by_ωB97M-V_it_runs": "from the separate reactants to saddle 1", "its_parts_by_ωB97M-V_kJ_per_mol": {"energy_in_a_vacuum": 47.0, "the_continuum": 16.5, "zero_point_energy": 2.2, "thermal_enthalpy": -0.8, "minus_T_times_entropy": 58.9}, "the_same_rise_by_the_structures'_B3LYP-D4_kJ_per_mol": 102.1, "the_same_rise_in_repeats_kJ_per_mol": {"ωB97M-V/def2-QZVPPD": 127.6, "ωB97M-V by Psi4": 123.8}}, "rates": [{"celsius": 25, "barrier_by_ωB97M-V_kJ_per_mol": 123.8, "log10_of_the_rate_per_second_with_1_mol_per_L_of_etchant": {"ωB97M-V": -8.9, "PBE0-D3(BJ)": -6.7, "r²SCAN-D4": -1.7, "LC-ωPBE-D3(BJ)": -12.6, "ωB97M-V in C-PCM": -9.5}, "log10_of_the_dilute_rate_constant_from_the_separate_reactants_by_ωB97M-V_L_per_mol_s": -8.9}, {"celsius": 80, "barrier_by_ωB97M-V_kJ_per_mol": 134.9, "log10_of_the_rate_per_second_with_1_mol_per_L_of_etchant": {"ωB97M-V": -7.1, "PBE0-D3(BJ)": -5.2, "r²SCAN-D4": -1.0, "LC-ωPBE-D3(BJ)": -10.2, "ωB97M-V in C-PCM": -7.6}}], "rival_saddles": [{"between_the_same_states_as": "saddle 1", "point": "saddle 2", "what": "Between the two ends of its descents, Ge2–O6 forms, Ge2–O10 forms, Ge5–O6 forms, Ge2–Ge5 breaks and O6–O7 breaks.", "unstable_mode_per_cm": "528i", "that_mode_mostly_changes": ["O6–O7", "Ge5–O6", "Ge2–O6"], "free_energy_at_25_C_kJ_per_mol": {"ωB97M-V": 131.9, "PBE0-D3(BJ)": 115.5, "r²SCAN-D4": 74.4, "LC-ωPBE-D3(BJ)": 158.4, "ωB97M-V in C-PCM": 132.9}, "energy_without_thermal_terms_by_ωB97M-V_kJ_per_mol": 71.9, "centre": "Ge2", "centre's_charge": 0.44, "centre's_neighbours": [{"atoms": "Ge2–Ge5", "group": "GeH₃(O), which leaves", "length_ang": 2.611, "bond_order": 0.67, "charge": 0.34}, {"atoms": "Ge2–O1", "group": "OH", "length_ang": 1.897, "bond_order": 0.62, "charge": -0.85, "hydrogen_bonds_accepted": 1, "angle_from_the_leaving_atom": 94}, {"atoms": "Ge2–Si3", "group": "SiH₃", "length_ang": 2.393, "bond_order": 0.96, "charge": 0.46, "angle_from_the_leaving_atom": 130}, {"atoms": "Ge2–Si4", "group": "SiH₃", "length_ang": 2.396, "bond_order": 0.96, "charge": 0.45, "angle_from_the_leaving_atom": 104}, {"atoms": "Ge2–O6", "group": "OH(Ge)(O)", "length_ang": 2.245, "bond_order": 0.29, "charge": -0.42, "hydrogen_bonds_accepted": 0, "angle_from_the_leaving_atom": 60}, {"atoms": "Ge2–O10", "group": "O(C)", "length_ang": 3.216, "bond_order": 0, "charge": -0.6, "hydrogen_bonds_accepted": 0, "angle_from_the_leaving_atom": 115}], "other_changing_bonds": [{"atoms": "Ge5–O6", "length_ang": 2.462, "bond_order": 0.22}, {"atoms": "O6–O7", "length_ang": 1.743, "bond_order": 0.63}]}], "net_reaction": {"about": "That bond's reaction with the neutral reagent, between separate molecules in the continuum with no explicit water, each at 1 mol/L but for water, which is pure. The path's own products may differ from these, as by taking up water. Against eight measured equilibria, ωB97M-V's net reactions are 28 kJ/mol (109%) too favourable for the four in which HF replaces a borate's OH, and 6 (47%) off on average for the rest.", "smiles": "CC(=O)OO + [OH][Ge]([SiH3])([SiH3])[GeH3] >> CC(=O)O + [OH][Ge]([SiH3])([SiH3])[O][GeH3]", "free_energy_at_25_C_kJ_per_mol": {"ωB97M-V": -363.6, "PBE0-D3(BJ)": -343.3, "r²SCAN-D4": -347.2, "LC-ωPBE-D3(BJ)": -361.9, "CCSD(T)": -366.3, "ωB97M-V in C-PCM": -359.2}, "energy_without_thermal_terms_by_ωB97M-V_kJ_per_mol": -368.8}, "starts_in_the_search": 13368, "doubts": ["Some of these results are doubtful; see the notes after them."], "series": ["Ge(OH)–GeH₃, with SiH₃ or GeH₃ on the centre, in which what changes is the number of GeH₃ groups on the centre", "Ge(SiH₃)₂(OH)–GeH₃ with each etchant"], "structures_ang": {"the separate cluster": ["O 1.771 1.108 -0.641", "Ge 0.287 0.141 -0.099", "Si 0.921 -2.104 -0.653", "Si 0.048 0.493 2.266", "Ge -1.637 0.952 -1.382", "H 1.632 2.059 -0.512", "H 2.165 -2.480 0.067", "H -0.170 -3.029 -0.253", "H 1.152 -2.228 -2.116", "H 1.267 0.031 2.982", "H -0.153 1.938 2.547", "H -1.126 -0.265 2.771", "H -2.907 0.175 -0.982", "H -1.387 0.758 -2.891", "H -1.862 2.452 -1.104"], "the reactants' complex": ["O 0.697 0.165 0.323", "Ge -0.516 -0.276 1.668", "Si -0.013 1.389 3.315", "Si -2.702 -0.103 0.683", "Ge 0.087 -2.553 2.332", "O 0.497 2.472 -0.804", "O -0.853 2.399 -1.270", "C -0.980 1.802 -2.479", "C -2.406 1.852 -2.939", "O -0.052 1.306 -3.083", "O 0.603 -1.320 -1.914", "O 3.248 -1.998 -1.575", "O 3.227 -0.736 0.881", "H 0.604 -0.431 -0.472", "H -0.878 1.188 4.505", "H -0.257 2.744 2.757", "H 1.412 1.277 3.719", "H -3.661 -0.915 1.475", "H -2.646 -0.626 -0.705", "H -3.169 1.306 0.658", "H -0.016 -3.495 1.116", "H 1.536 -2.573 2.859", "H -0.859 -3.054 3.440", "H 0.600 1.580 -0.314", "H -2.451 2.493 -3.833", "H -2.714 0.837 -3.229", "H -3.076 2.248 -2.166", "H 0.515 -0.569 -2.527", "H 1.560 -1.566 -1.926", "H 3.886 -1.544 -2.146", "H 3.338 -1.562 -0.691", "H 2.325 -0.350 0.754", "H 3.112 -1.389 1.588"], "saddle 1": ["O 0.503 0.813 -1.139", "Ge 0.585 1.078 0.792", "Si 2.959 1.639 0.786", "Si -0.798 3.008 1.127", "Ge 0.562 -0.681 2.637", "O -1.092 -0.227 0.854", "O -2.618 -0.301 0.234", "C -2.730 -0.219 -1.059", "C -4.154 -0.326 -1.545", "O -1.789 -0.070 -1.851", "O 2.515 -0.501 -2.033", "O -0.381 -2.601 -0.383", "O 2.347 -2.565 -0.322", "H -0.386 0.402 -1.414", "H 3.245 2.363 2.054", "H 3.325 2.523 -0.355", "H 3.814 0.424 0.743", "H -1.852 3.007 0.081", "H -1.436 2.919 2.466", "H -0.026 4.274 1.041", "H 0.573 -2.166 2.249", "H -0.503 -0.405 3.715", "H 1.951 -0.361 3.264", "H 2.597 -2.263 0.565", "H -4.401 0.593 -2.097", "H -4.216 -1.172 -2.246", "H -4.863 -0.470 -0.721", "H 1.272 0.271 -1.545", "H 2.391 -0.845 -2.931", "H -0.623 -1.757 0.074", "H -0.662 -2.465 -1.301", "H 2.533 -1.300 -1.437", "H 1.356 -2.616 -0.302"], "the products' complex": ["O -0.777 -0.696 -2.655", "Ge -0.880 -0.700 -0.842", "Si -1.572 -2.923 -0.261", "Si -2.033 1.233 -0.001", "Ge 2.270 -1.342 -1.237", "O 0.896 -0.520 -0.333", "O 1.096 -0.751 2.269", "C -0.106 -0.880 2.807", "C -0.092 -0.994 4.303", "O -1.129 -0.904 2.126", "O -0.177 1.754 -3.728", "O 0.551 3.547 -1.807", "O 1.721 2.059 0.151", "H -0.556 0.196 -3.023", "H -1.735 -3.740 -1.492", "H -2.869 -2.874 0.457", "H -0.539 -3.547 0.601", "H -2.348 2.152 -1.125", "H -3.303 0.785 0.621", "H -1.202 1.944 0.997", "H 1.759 -2.728 -1.658", "H 2.616 -0.451 -2.437", "H 3.398 -1.409 -0.200", "H 1.026 -0.676 1.262", "H -1.112 -1.103 4.691", "H 0.382 -0.098 4.732", "H 0.518 -1.862 4.597", "H 0.094 2.408 -3.034", "H 0.590 1.682 -4.316", "H 0.949 3.040 -1.052", "H -0.232 3.982 -1.436", "H 1.390 2.280 1.034", "H 1.408 1.137 -0.011"], "saddle 2": ["O -1.459 -0.420 2.543", "Ge -0.138 0.025 1.256", "Si 0.092 -2.176 0.348", "Si 1.663 0.976 2.518", "Ge -1.455 2.089 0.349", "O 0.534 1.025 -0.637", "O 1.965 0.983 -1.633", "C 2.876 0.197 -1.109", "C 4.175 0.241 -1.890", "O 2.731 -0.488 -0.103", "O -3.711 -1.058 1.177", "O -3.203 -0.864 -1.498", "O -0.860 -0.030 -2.545", "H -1.663 0.322 3.134", "H -1.191 -2.906 0.518", "H 0.459 -2.171 -1.085", "H 1.136 -2.884 1.132", "H 2.391 1.983 1.710", "H 1.099 1.645 3.722", "H 2.595 -0.088 2.967", "H -0.645 3.331 0.761", "H -2.680 1.931 1.283", "H -1.954 2.211 -1.096", "H -0.020 0.601 -1.396", "H 4.062 0.725 -2.868", "H 4.546 -0.786 -2.012", "H 4.905 0.806 -1.289", "H -3.926 -1.977 1.397", "H -2.910 -0.843 1.724", "H -3.921 -0.305 -1.830", "H -3.355 -0.922 -0.519", "H -1.715 -0.348 -2.148", "H -0.421 -0.825 -2.883"]}, "notes_on_the_results": {"doubts": ["By r²SCAN-D4, saddle 2 is lower than saddle 1, so its own lowest path would cross that one."]}, "run_times": ["search by a learned potential (OrbMol-v2) plus a model of solvation, 3 runs (33 atoms): 498 to 985 s each on 32 vCPUs (AMD EPYC).", "convergence of saddles, with the descents to their ends, by B3LYP-D4 in C-PCM water, in PySCF, 3 runs (33 atoms): 1,392 to 2,090 s each on 16 vCPUs (AMD EPYC).", "relaxation of the lowest candidates by B3LYP-D4 in C-PCM water, in PySCF, 2 runs (33 atoms): 609 to 1,155 s each on 16 vCPUs (AMD EPYC, Intel Xeon).", "vibrations by B3LYP-D4 in C-PCM water, in PySCF, 5 runs (33 atoms): 1,190 to 1,972 s each on 32 vCPUs (AMD EPYC, Intel Xeon).", "def2-TZVPD single points in PySCF, in four functionals in SMD water, and in ωB97M-V also in C-PCM and a vacuum, 5 runs (33 atoms): 994 to 1,502 s each on 8 vCPUs (AMD EPYC, Intel Xeon).", "search by a learned potential (OrbMol-v2) plus a model of solvation, 4 runs (15 to 18 atoms): 43 to 634 s each on 16 vCPUs (AMD EPYC).", "relaxation of the lowest candidates by B3LYP-D4 in C-PCM water, in PySCF, 2 runs (15 to 16 atoms): 137 to 211 s each on 8 vCPUs (AMD EPYC).", "vibrations by B3LYP-D4 in C-PCM water, in PySCF, 3 runs (15 to 18 atoms): 187 to 214 s each on 16 vCPUs (AMD EPYC).", "relaxation of the lowest candidates by B3LYP-D4 in C-PCM water, in PySCF, 3 runs (8 to 18 atoms): 30 to 246 s each on 4 vCPUs (AMD EPYC).", "search by a learned potential (OrbMol-v2) plus a model of solvation, 2 runs (8 to 9 atoms): 22 to 279 s each on 4 vCPUs (AMD EPYC).", "vibrations by B3LYP-D4 in C-PCM water, in PySCF, 2 runs (8 to 9 atoms): 50 to 58 s each on 4 vCPUs (AMD EPYC).", "ωB97M-V/def2-QZVPPD single point in SMD water, in PySCF, 4 runs (33 atoms): 370 to 721 s each on 32 vCPUs (AMD EPYC).", "def2-TZVPD single points in PySCF, in four functionals in SMD water, and in ωB97M-V also in C-PCM and a vacuum, 5 runs (8 to 18 atoms): 44 to 325 s each on 4 vCPUs (AMD EPYC, Intel Xeon).", "ωB97M-V/def2-QZVPPD single point in SMD water, in PySCF, 2 runs (15 to 18 atoms): 95 to 149 s each on 8 vCPUs (AMD EPYC)."]}